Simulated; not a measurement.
{"formula": "Pd2CrO6", "space_group": "P-1", "property": "dielectric response", "method": {"name": "PBEsol+U (U = 2.8 eV on Cr) perturbation theory, at 0 K", "program": "dft", "known_error": "In our tests of PBEsol on magnetic insulators, nearly all with a U, the electronic permittivity was typically 17% above the measured one (17 crystals, whose mean errors ran from 5 to 40%), and the static one typically 15% off, mostly too high, and at worst by about 43% (19, many measured at room temperature), but no tested crystal was made of layers or chains."}, "notes": ["The remaining notes are on the crystal's structure and ground state.", "The crystal's structure is within 0.1 Å of space group C2/m.", "Without a U, the gap in r²SCAN+rVV10 of a compound with moments on an open d shell can be several times too narrow.", "r²SCAN+rVV10 can choose the wrong magnetic order, or give one to a crystal that really has none."], "caution": "The crystal's structure or ground state is in some doubt; see the notes after the results.", "structure": {"cell": {"a": 2.981, "b": 5.527, "c": 6.3, "alpha": 95.58, "beta": 103.65, "gamma": 90.69}, "sites": [["Pd", "2i", 0.3386, 0.669, 0.6703], ["Cr", "1a", 0, 0, 0], ["O", "2i", 0.1475, 0.0892, 0.3124], ["O", "2i", 0.1744, 0.5736, 0.3447], ["O", "2i", 0.5022, 0.778, 0.9926]], "relaxed_in": "r²SCAN+rVV10", "starting_structure": "a calculated one from the Alexandria database"}, "values": {"static_permittivity": null, "electronic_permittivity": null, "ionic_permittivity": null, "refractive_index": null, "principal_refractive_indices": null, "birefringence": null, "reflectance_below_the_gap": null, "electronic_polarisability_Å3_per_formula_unit": null, "static_permittivity_tensor": null, "electronic_permittivity_tensor": null, "born_charges_e": null, "infrared_active_frequencies_cm-1": null, "permittivity_that_each_adds": null, "other_optical_frequencies_cm-1": null, "highest_polar_longitudinal_frequency_cm-1": null}, "ground_state": {"method": "r²SCAN+rVV10", "program": "dft", "energy_above_hull_meV_per_atom": 127, "magnetic_order": "ferromagnetic", "kind_of_order_is_decided_in_this_method": false}, "notes_on_the_results": {"notes": ["No permittivity is given. In r²SCAN+rVV10 the gap is under 0.3 eV, so the crystal was relaxed again in PBEsol+U, with a U of 2.8 eV on Cr. These results are for that crystal, and the structure that is given is the one from which it began. The new cell is 9.0% larger. In PBEsol+U the crystal has no gap, so it screens a steady field completely.", "The remaining notes are on the crystal's structure and ground state.", "The magnetic order is undecided, since the lowest states are too close to rank with confidence.", "The gap depends on the order: in r²SCAN+rVV10 and on the same k-points, another state, with opposed spins and no net moment, has a gap that is 0.10 eV wider."]}, "run_times": {"this_property": ["r²SCAN+U+rVV10 single point, 8 runs (9 atoms, spin-polarised): from 10 s (56 k-points, light settings) to 17 s (90 k-points) on 4 vCPUs (AMD EPYC), summing to 1.8 min.", "r²SCAN+U+rVV10 single point (9 atoms, 448 k-points, spin-polarised): 21 s on 16 vCPUs (AMD EPYC).", "r²SCAN+U+rVV10 search for the lowest filling of the orbitals, 2 runs (9 atoms, 30 k-points, spin-polarised, light settings): 12 to 50 s each on 4 vCPUs (AMD EPYC).", "r²SCAN+U+rVV10 relaxation, 2 runs (9 atoms, spin-polarised): 19 s (390 k-points, 2 steps) and 22 s (192 k-points, 7 steps) on 16 vCPUs (AMD EPYC).", "PBEsol+U single point, 10 runs (9 atoms, spin-polarised): from 7 s (56 k-points, light settings) to 14 s (90 k-points) on 4 vCPUs (AMD EPYC), summing to 98 s.", "PBEsol+U search for the lowest filling of the orbitals, 2 runs (9 atoms, 30 k-points, spin-polarised, light settings): 5 to 38 s each on 4 vCPUs (AMD EPYC).", "PBEsol+U relaxation, 3 runs (9 atoms, spin-polarised): from 18 s (390 k-points, 2 steps) to 43 s (390 k-points, 10 steps) on 16 vCPUs (AMD EPYC), summing to 91 s.", "PBEsol+U single point with band energies, 5 runs (9 atoms, 882 k-points, spin-polarised): from 20 s (bands at 31 k-points) to 44 s (bands at 1,024 k-points) on 16 vCPUs (AMD EPYC), summing to 2.4 min.", "Together these used 1.7 vCPU-hours."]}}